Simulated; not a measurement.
{"material": "amorphous Ti₈₀Pb₂₀ oxide", "nominal_atomic_percent": {"O": 64.29, "Pb": 7.14, "Ti": 28.57}, "how_its_cells_were_made": "The learned potential PET-MAD-S 1.6 cooled 6 melts of about 98 atoms (starting temperature 3000 to 3600 K) at 66 to 80 K/ps, with its pressure corrected to DFT's, to 45% of their starting temperature, and then to 300 K in a few ps. VASP, in r²SCAN+rVV10 without spin, then relaxed each glass's atoms and volume at 0 K. Springs kept the hot anions from pairing. So fast a quench leaves more disorder than a real glass has, and the composition may really crystallise or unmix.", "cell": "Number 4 of 6. One cell's values scatter about the glass's.", "atoms_in_the_cell": {"O": 63, "Pb": 7, "Ti": 28}, "structure": {"method": "A learned potential's quench, last relaxed in r²SCAN+rVV10 by our DFT code.", "cubic_cell_side_angstrom": 10.732, "positions_angstrom": {"O": [[2.92, 9.21, 10.55], [10.57, 0.09, 10.43], [2.1, 2.44, 9.77], [4.27, 7.11, 0.67], [6.59, 0.41, 7.02], [1.45, 6.97, 8.25], [9.31, 4.42, 2.39], [5.34, 10.47, 10.01], [9.23, 8.25, 6.66], [10.23, 8.22, 9.86], [9.52, 6.79, 1.87], [4.58, 8.08, 8.9], [5.35, 10.17, 4.59], [8.1, 7.81, 3.73], [6.72, 8.42, 7.19], [5.99, 3.23, 6.92], [8.86, 10.42, 8.37], [2.06, 4.83, 9.77], [10.5, 9.54, 4.01], [5.55, 7.66, 4.15], [4.12, 5.61, 8.62], [3.79, 3.58, 0.98], [5.41, 3.15, 3.16], [7.41, 4.78, 4.29], [4.96, 0.82, 1.92], [0.27, 3.76, 5.25], [10.19, 5.08, 10.44], [6.95, 6.78, 9.34], [1.05, 3.75, 1.19], [9.71, 1.34, 5.75], [9.66, 6.17, 4.65], [9.46, 1.57, 2.94], [7.07, 5.7, 6.74], [4.26, 1.65, 4.92], [2.49, 10.18, 4.65], [9.6, 2.62, 0.14], [0.91, 7.57, 4.9], [1.5, 1.69, 6.62], [4.11, 5.4, 2.74], [1.19, 9.11, 1.9], [7.11, 3.26, 1.22], [6.54, 5.94, 2.1], [10.35, 2.12, 8.63], [7.2, 2.12, 4.73], [8.07, 9.9, 5.06], [1.22, 6.72, 0.55], [6.07, 8.87, 1.91], [3.75, 9.35, 6.97], [2.56, 3.22, 3.62], [4.2, 0.92, 7.44], [1.24, 5.54, 3.02], [8.8, 3.62, 6.89], [4.78, 2.41, 9.41], [2.36, 0.12, 8.94], [7.86, 0.37, 0.38], [7.14, 0.2, 2.97], [3.16, 7.95, 2.84], [0.6, 4.22, 7.97], [2.18, 5.51, 5.98], [5.49, 4.79, 10.51], [7.52, 2.02, 9.01], [3.2, 3.57, 7.7], [9.43, 6.17, 8.28]], "Pb": [[4.73, 7.34, 6.54], [1.03, 1.57, 4.25], [1.95, 0.57, 0.52], [7.81, 4.28, 9.67], [4.11, 3.95, 5.21], [0.36, 9.59, 8.18], [9.64, 9.17, 1.2]], "Ti": [[9.66, 8.11, 4.89], [2.53, 4.23, 2.21], [0.11, 6.62, 9.43], [5.17, 6.63, 9.81], [0.7, 5.49, 4.8], [2.49, 7.97, 1.02], [6.15, 10.56, 0.97], [5.61, 1.38, 3.61], [6.7, 9.14, 3.7], [5.53, 4.26, 1.7], [1.54, 8.87, 3.78], [10.73, 5.51, 1.48], [7.36, 4.0, 5.94], [5.96, 1.82, 8.08], [9.04, 0.97, 9.75], [4.88, 7.1, 2.55], [3.99, 10.65, 5.67], [7.92, 6.94, 7.72], [2.65, 1.79, 7.99], [8.79, 2.79, 1.74], [2.21, 5.27, 7.85], [10.43, 2.78, 6.87], [7.79, 9.86, 6.95], [3.98, 9.81, 8.93], [8.51, 0.94, 4.4], [0.56, 3.49, 9.84], [3.85, 3.92, 9.75], [8.2, 5.94, 3.14]]}}, "density": {"method": "The volume that VASP's r²SCAN+rVV10 gave after the learned potential's quench.", "known_error": "It was 4% from the measured density (root mean square) in 45 oxide glasses and dense films.", "g_per_cm3": 5.1}, "thermal_conductivity": {"method": "Calculated by the harmonic theory of Allen and Feldman, in r²SCAN+rVV10 without spin, by our plane-wave PAW DFT code. That relaxed the cell's atoms again at its volume, to 0.003 eV/Å, and found its force constants by perturbation theory, at 500 eV and Γ. They were interpolated to 4×4×4 wavevectors, with the long-ranged forces of the Born charges. A mode's diffusivity sums its couplings to the others by the heat flux, and we gave that sum's delta function a Gaussian's standard deviation of 1.1 meV, which is four spacings of the lower half of the modes. The modes have Bose–Einstein statistics, and the structure is frozen at every temperature. Anharmonicity, the long free paths of sound waves, any electrons' heat and a film's interfaces are left out.", "known_error": "It usually reads low, and it failed its check on films. For about 55 bulk oxide glasses at room temperature, it gave a median 0.8 of the measured value, and 0.65 to 1.1 for eight in ten. About a quarter of those were measured as diffusivities, which we multiplied by our own heat capacities. For 19 oxide and nitride films the median was 0.8 too, but that range was 0.5 to 1.6, and it predicted the changes between one laboratory's films no better than assuming none. In–Zn and In–Ga–Zn oxides read 0.45 to 0.75, and no oxide of Hf or Zr could be checked. Other temperatures are nearly unchecked, and the cold values can be much lower still, as Si₃N₄'s was at 100 K.", "at_300_k_w_per_m_k": 0.966, "along_x_y_and_z_at_300_k_w_per_m_k": [0.99, 0.97, 0.937], "by_temperature_w_per_m_k": {"100 K": 0.432, "150 K": 0.638, "200 K": 0.787, "250 K": 0.891, "300 K": 0.966, "400 K": 1.06, "500 K": 1.11, "600 K": 1.14}}, "dielectric_response": {"method": "Perturbation theory in r²SCAN+rVV10 by our DFT code, on a shifted 2×2×2 mesh, with the ions' part from the harmonic modes at Γ. One soft mode can dominate that part in a cell.", "known_error": "These weren't themselves checked against measurements. In 356 oxide cells both constants were a median 2% above those of a method in VASP, whose static constant erred by about 25% against measured oxides. That one was 1.6 to 1.8 times too high for five of nine films with much La or Zr, and only 0.4 to 0.6 of the four highest measured constants, those of Nb₂O₅, SrTa₂O₆, LaLuO₃ and a bismuth borate.", "electronic_dielectric_constant": 5.51, "static_dielectric_constant": 31.6, "mean_born_charges_e": {"O": -2.72, "Pb": 3.43, "Ti": 5.27}}, "run_times": ["r²SCAN+rVV10 relaxation, perturbation theory with a field and Allen–Feldman sums in our DFT code (98 atoms): 530 s on 16 vCPUs (AMD EPYC)."]}